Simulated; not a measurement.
{"reaction": "YCl3(NCMe) → YCl3 + MeCN", "what": "Loss of NCMe from (acetonitrile)trichloroyttrium as a neutral molecule, in the gas", "ligands": {"NCMe": "acetonitrile"}, "about": "Each species is calculated as one uncharged molecule in vacuum, in its lowest form found, whatever its form in a real solid, liquid or vapour. Molecules are chosen to fill series, and some have never been made.", "series": ["Loss of NCMe from MCl3(NCMe) as a neutral molecule, in the gas", "Loss of L from YCl3L as a neutral molecule, in the gas"], "method": {"program": "The DFT code, in Gaussian basis sets, with all electrons and scalar relativity (X2C).", "structures": "Shapes, conformers and spins were searched with the learned potential OrbMol-v2. The lowest few of each spin were then relaxed in PBE0-D3(BJ), which also gave the harmonic vibrations. That used x2c-TZVPPall on C and H, and the energies' basis on other atoms.", "energies": "Single points on those structures, each with a search for lower electronic states, in x2c-TZVPPall (quadruple zeta from K on) with added diffuse functions, and with no counterpoise correction. Open shells are unrestricted, and so is a singlet where that lowers it. Each species has the spin that is lowest in ωB97M-V, which is the main method. ωB97M(2) is a double hybrid.", "CCSD(T)": "On restricted Hartree–Fock orbitals, in x2c-TZVPPall, plus MP2's change on going to x2c-QZVPPall with added diffuse functions. Hf to Hg instead have cc-pwCVTZ-PP and cc-pwCVQZ-PP, with core potentials. The valence is correlated, with any shells just under it, and the rest is frozen. It isn't extrapolated to a complete basis.", "thermal_terms": "An ideal gas at 1 bar, of rigid rotors with PBE0-D3(BJ)'s unscaled harmonic vibrations. The entropy of modes under about 100 cm⁻¹ is damped by Grimme's formula. Only one conformer counts, so entropies and free energies of floppy molecules are rough. All the methods share these terms, and the spin–orbit shift.", "charges_and_bond_orders": "Intrinsic charges and spin populations come from the DFT code's own form of intrinsic atomic orbitals, and bond orders are Wiberg–Mayer indices in similar orbitals.", "spin_orbit_coupling": "Its shift is that of self-consistent two-component PBE0, in a triple-zeta basis with spin–orbit core potentials on heavy atoms. A light degenerate radical has its first-order lowering instead, and a free F, Cl or Br atom has its hydride's shift plus that lowering (an atom's from the DFT code's built-in PBE atom)."}, "check_against_measurements": "This reaction counts as unchecked, as the check had too few cases like it. On 25 measured binding enthalpies of neutral ligands (mostly CO on transition metals, and amines and ethers on group 13), ωB97M-V is off by a mean of 13 kJ/mol (12%), and misses the marks that were set beforehand.", "check_of_the_search": "Of 139 random reactions that were searched again, with 2.5 times the effort and other random starts, 0 of 263 species and 2 of 32 saddles came out over 4 kJ/mol lower. The largest fall in a barrier was 41 kJ/mol (13%). The reaction enthalpies moved by a mean of 0.1 kJ/mol (0.04%). That leaves out 1 whose repeat hadn't ended.", "products_less_reactants": {"enthalpy_at_298_K_kJ_per_mol": {"ωB97M-V": 127.2, "PBE0-D3(BJ)": 126.5, "r²SCAN-D4": 127.9, "ωB97M(2)": 129.4, "CCSD(T)": 129.5}, "agreement": "The 5 values agree on its sign. They span 3 kJ/mol, or 2% of ωB97M-V's.", "its_parts_kJ_per_mol": {"ωB97M-V electronic energy": 132.7, "spin–orbit shift": 0.0, "PBE0-D3(BJ) zero-point energy": -3.5, "heating to 298 K": -2.1}, "PBE0-D3(BJ)_entropy_at_298_K_J_per_mol_K": 127, "ωB97M-V_Gibbs_energy_at_1_bar_kJ_per_mol": {"298 K": 89, "500 K": 61, "700 K": 32}, "D3(BJ)_dispersion's_part_of_PBE0's_value_kJ_per_mol": 7.6}, "the_broken_bond_in_PBE0-D3(BJ)": {"ligand": "NCMe", "distances_Å": {"Y–N": 2.401}, "bond_order": 0.38, "relaxed_force_constant_N_per_m": 90, "ligand's_intrinsic_charge_e": 0.2, "ligand's_Bader_charge_e": 0.06, "electronic_energy_to_part_the_unrelaxed_fragments_kJ_per_mol": 137, "their_relaxation_afterwards_kJ_per_mol": {"the rest": -4, "the ligand": 0}}, "ceilings_on_the_rate": {"method": "A rough ceiling, as no path was searched: the equilibrium constant, times the rate at which the two products would rejoin if every collision of hard spheres 5 Å across did so, and at most kT/h. A barrier to rejoining, a change of spin or the need to line up makes the real rate lower, perhaps by powers of ten. It's the forward rate alone, in the high-pressure limit, so a small molecule at a reactor's pressure can be far slower, and a surface far faster. The rates aren't checked against measurements, and an error of 10 kJ/mol changes one 8-fold at 300 °C. The methods share their entropies, whose error can be tenfold too, and isn't in the spread.", "200 °C": {"log10_of_the_rate_per_s": {"ωB97M-V": 2.7, "PBE0-D3(BJ)": 2.8, "r²SCAN-D4": 2.6, "ωB97M(2)": 2.5, "CCSD(T)": 2.5}, "spread_across_methods_in_powers_of_ten": 0.3, "in_ωB97M-V": {"set_by": "the products' parting", "ΔH_kJ_per_mol": 124, "log10_of_the_prefactor_of_exp(−ΔH/RT)_per_s": 16.4}}, "300 °C": {"log10_of_the_rate_per_s": {"ωB97M-V": 5.2, "PBE0-D3(BJ)": 5.3, "r²SCAN-D4": 5.1, "ωB97M(2)": 5.0, "CCSD(T)": 5.0}, "spread_across_methods_in_powers_of_ten": 0.3, "in_ωB97M-V": {"set_by": "the products' parting", "ΔH_kJ_per_mol": 123, "log10_of_the_prefactor_of_exp(−ΔH/RT)_per_s": 16.4}}, "400 °C": {"log10_of_the_rate_per_s": {"ωB97M-V": 6.9, "PBE0-D3(BJ)": 7.0, "r²SCAN-D4": 6.9, "ωB97M(2)": 6.8, "CCSD(T)": 6.8}, "spread_across_methods_in_powers_of_ten": 0.2, "in_ωB97M-V": {"set_by": "the products' parting", "ΔH_kJ_per_mol": 121, "log10_of_the_prefactor_of_exp(−ΔH/RT)_per_s": 16.3}}}, "species": [{"species": "YCl3(NCMe)", "name": "(acetonitrile)trichloroyttrium", "formula": "C2H3Cl3NY", "spin": "singlet", "starts_relaxed": {"by the learned potential": 40, "by DFT, until clearly higher": 1}, "in_PBE0-D3(BJ)": {"bonds_to_the_centre": [{"ligand": "Cl", "count": 3, "distances_Å": {"Y–Cl": 2.455}, "bond_order": 0.9, "relaxed_force_constant_N_per_m": 175, "ligand's_intrinsic_charge_e": -0.47}, {"ligand": "NCMe", "count": 1, "distances_Å": {"Y–N": 2.401}, "bond_order": 0.38, "relaxed_force_constant_N_per_m": 90, "ligand's_intrinsic_charge_e": 0.2}], "angles_degrees": {"Cl–Y–Cl": [117], "Cl–Y–N": [100]}, "centre's_charge_e": {"intrinsic": 1.2, "Bader": 2.15}, "dipole_moment_D": 10.24, "highest_filled_level_eV": -8.25, "orbital_gap_eV": 6.45, "zero_point_energy_kJ_per_mol": 130.4, "entropy_at_298_K_J_per_mol_K": 456, "strongest_harmonic_infrared_bands_[cm⁻¹,km/mol]": [[235, 26], [319, 15], [364, 254], [1451, 29], [2425, 165]], "atoms_Å": "Y 0.000 0.000 0.000; Cl -1.712 -0.888 -1.519; Cl 2.346 -0.452 -0.566; Cl -0.485 2.134 1.112; C -0.582 -3.120 3.844; C -0.410 -2.218 2.735; N -0.275 -1.501 1.853; H -1.629 -3.415 3.914; H 0.036 -4.005 3.692; H -0.283 -2.623 4.768"}}, {"species": "YCl3", "name": "yttrium trichloride", "formula": "Cl3Y", "spin": "singlet", "starts_relaxed": {"by the learned potential": 16, "by DFT, until clearly higher": 3}, "in_PBE0-D3(BJ)": {"bonds_to_the_centre": [{"ligand": "Cl", "count": 3, "distances_Å": {"Y–Cl": 2.431}, "bond_order": 0.94, "relaxed_force_constant_N_per_m": 194, "ligand's_intrinsic_charge_e": -0.43}], "angles_degrees": {"Cl–Y–Cl": [120]}, "centre's_charge_e": {"intrinsic": 1.31, "Bader": 2.16}, "dipole_moment_D": 0.02, "highest_filled_level_eV": -9.13, "orbital_gap_eV": 6.29, "zero_point_energy_kJ_per_mol": 7.8, "entropy_at_298_K_J_per_mol_K": 340, "strongest_harmonic_infrared_bands_[cm⁻¹,km/mol]": [[384, 279]], "atoms_Å": "Y 0.000 0.000 0.000; Cl -0.500 -0.157 -2.374; Cl 1.723 1.524 0.785; Cl -1.231 -1.362 1.593"}}, {"species": "MeCN", "name": "acetonitrile", "formula": "C2H3N", "smiles": "CC#N", "spin": "singlet"}], "run_times": ["search over shapes, conformers and spins, with the learned potential OrbMol-v2, 3 runs (4 to 10 atoms): 12 to 74 s each on 4 vCPUs (AMD EPYC).", "PBE0-D3(BJ) relaxations and vibrations, in the DFT code (10 atoms): 178 s on 8 vCPUs (AMD EPYC).", "single points in four functionals, with PBE0's charges and bond orders, in the DFT code (10 atoms): 81 s on 8 vCPUs (AMD EPYC).", "PBE0-D3(BJ) relaxations and vibrations, in the DFT code, 2 runs (4 to 6 atoms): 22 to 115 s each on 4 vCPUs (AMD EPYC).", "single points in four functionals, with PBE0's charges and bond orders, in the DFT code, 2 runs (4 to 6 atoms): 14 to 26 s each on 4 vCPUs (AMD EPYC).", "PBE0 single points without and with spin–orbit coupling, in the DFT code, 3 runs (4 to 10 atoms): 4 to 27 s each on 4 vCPUs (AMD EPYC, Intel Xeon).", "CCSD(T) in a triple-zeta basis, and MP2 in a quadruple-zeta one, in the DFT code (10 atoms): 110 s on 16 vCPUs (AMD EPYC).", "CCSD(T) in a triple-zeta basis, and MP2 in a quadruple-zeta one, in the DFT code (4 atoms): 13 s on 8 vCPUs (AMD EPYC).", "CCSD(T) in a triple-zeta basis, and MP2 in a quadruple-zeta one, in the DFT code (6 atoms): 6 s on 4 vCPUs (AMD EPYC).", "PBE0-D3(BJ) single points of the two unrelaxed fragments, in the DFT code (4 atoms): 12 s on 4 vCPUs (Intel Xeon)."]}